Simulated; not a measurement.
{"formula": "AlPO4", "space_group": "Ima2", "property": "spin–orbit splittings at the band edges", "method": {"name": "r²SCAN with spin–orbit coupling", "program": "dft", "known_error": "In our tests on 11 semiconductors with no atom heavier than tellurium, r²SCAN's split-off energies were typically 5% under the measured ones (in Carrier and Wei, arXiv:cond-mat/0403409), while its gaps are usually too narrow, and its spin splittings have had only one test against measurement (Sakano et al., arXiv:1205.3005)."}, "notes": ["The bands, and so the gap, were made self-consistent with spin–orbit coupling, with no atom moved.", "The remaining notes are on the crystal's structure and ground state.", "The gap in r²SCAN is typically 20 to 30% too narrow, by our tests."], "caution": "The crystal's structure or ground state is in some doubt; see the notes after the results.", "structure": {"cell": {"a": 18.91, "b": 13.599, "c": 8.428}, "sites": [["Al", "4b", 0.25, 0.1408, 0], ["Al", "8c", 0.0402, 0.6393, 0.5036], ["Al", "8c", 0.0992, 0.0564, 0.5041], ["P", "4b", 0.25, 0.1317, 0.384], ["P", "8c", 0.0391, 0.6428, 0.8771], ["P", "8c", 0.1013, 0.0571, 0.8767], ["O", "4b", 0.25, 0.1329, 0.2041], ["O", "4b", 0.25, 0.2364, 0.4474], ["O", "8c", 0.0604, 0.6294, 0.7038], ["O", "8c", 0.0411, 0.1295, 0.3943], ["O", "8c", 0.0499, 0.1149, 0.9814], ["O", "8c", 0.0606, 0.7449, 0.9325], ["O", "8c", 0.0778, 0.5669, 0.9785], ["O", "8c", 0.0893, 0.5534, 0.3973], ["O", "8c", 0.0888, 0.0854, 0.7035], ["O", "8c", 0.1766, 0.0818, 0.9234], ["O", "8c", 0.1849, 0.0773, 0.4433]], "relaxed_in": "r²SCAN", "starting_structure": "a calculated one from the Materials Project"}, "values": {"r²SCAN_gap_without_the_coupling_eV": 6.35, "r²SCAN_gap_with_the_coupling_eV": 6.35, "valence_top_at": "Γ", "conduction_bottom_at": "Γ", "valence_spin_splitting_meV": 0, "valence_spin_splitting_coefficient_α_eV_Å": "under 0.05", "conduction_spin_splitting_meV": 0, "conduction_spin_splitting_coefficient_α_eV_Å": "under 0.05"}, "measured": ["Measured on AlPO4 (phase not stated): optical gap 8.1 eV."], "ground_state": {"method": "r²SCAN", "program": "dft", "energy_above_hull_meV_per_atom": 19, "magnetic_order": "none"}, "notes_on_the_results": {"notes": ["Without the coupling, neither edge is a threefold level that lies clear of the other bands, so no split-off energy is given.", "Spins at the valence edge: the band's two branches lie within 1 meV of each other. Near Γ they have no splitting that is linear in k, or one with a coefficient under 0.05 eV Å.", "Spins at the conduction edge: the band's two branches lie within 1 meV of each other. Near Γ they have no splitting that is linear in k, or one with a coefficient under 0.05 eV Å.", "The remaining notes are on the crystal's structure and ground state.", "The crystal's relaxation moved far from the starting structure.", "The crystal lies 19 meV per atom above another structure of this formula, a measured one (COD 9010367) in space group P3_121."]}, "run_times": {"this_property": ["r²SCAN+SOC single point with band energies (60 atoms, 12 k-points, with a search for the band edges over many further k-points): 13 min on 16 vCPUs (Intel Xeon)."]}}